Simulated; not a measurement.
{"formula": "NaPuO2", "space_group": "C2/c", "property": "magnetic ground state among collinear orders", "method": {"name": "r²SCAN+U (U = 1 eV on Pu)", "program": "dft", "known_error": "Our tests don't give its error for the magnetic order of a compound of Np or Pu, and it can choose the wrong order, or give one to a crystal that really has none."}, "notes": ["The moments are spins alone, and a site's is that within a sphere whose radius is about 0.4 of its atom's shortest bond.", "A label such as Pu1 counts that element's sites, in the structure's order.", "The values with spin–orbit coupling rest on a further run, with no atom moved and the spins started along c. All the others leave it out. A small change in an actinide's spin doesn't show that the coupling matters little.", "The moments on plutonium are the spins alone, without the orbital moment, which opposes the spin and is usually as large or larger. The real moments on plutonium, and their order, may be quite different, or they may vanish. With five 5f electrons plutonium's real moment is about 1 μB at most, and with six it is zero, so a larger spin here doesn't mean a larger real moment.", "With spin–orbit coupling a gap in r²SCAN+U is usually too narrow, so it needn't be nearer the real one than the gap without."], "caution": "Some of these results are doubtful; see the notes after them.", "structure": {"cell": {"a": 6.798, "b": 13.663, "c": 6.195, "beta": 122.97}, "sites": [["Na", "4e", 0, 0.069, 0.25], ["Na", "4e", 0, 0.3059, 0.25], ["Pu", "4e", 0, 0.5573, 0.25], ["Pu", "4e", 0, 0.817, 0.25], ["O", "8f", 0.2298, 0.4376, 0.208], ["O", "8f", 0.2472, 0.1877, 0.2104]], "relaxed_in": "r²SCAN+U (U = 1 eV on Pu)", "starting_structure": "a calculated one from the Open Quantum Materials Database"}, "values": {"magnetic_order": "ferromagnetic", "kind_of_order_is_decided_in_this_method": true, "net_moment_μB_per_formula_unit": 5.0, "magnetisation_T": 0.97, "site_moments_μB": {"Pu1": 4.4, "Pu2": 4.41, "O1": -0.04, "O2": -0.04}, "with_spin_orbit": {"sizes_of_spin_moments_μB": {"Pu": 4.24}, "net_spin_moment_μB_per_formula_unit": 4.86}, "without_it_on_the_same_k_points": {"sizes_of_spin_moments_μB": {"Pu": 4.41}, "net_spin_moment_μB_per_formula_unit": 5.0}, "list_of_orders": [{"order": "parallel spins", "energy_meV_per_magnetic_atom": 0}, {"order": "spins opposed in half of the Pu1–Pu1 pairs at 3.47 Å, none of the Pu1–Pu2 pairs at 3.55 Å, half at 4.72 Å and half at 4.73 Å", "energy_meV_per_magnetic_atom": 2.2}, {"order": "spins opposed in none of the Pu1–Pu1 pairs at 3.47 Å, 1/3 of the Pu1–Pu2 pairs at 3.55 Å, none at 4.72 Å and none at 4.73 Å", "energy_meV_per_magnetic_atom": 2.2}, {"order": "spins opposed in all of the Pu1–Pu1 pairs at 3.47 Å, none of the Pu1–Pu2 pairs at 3.55 Å, all at 4.72 Å and all at 4.73 Å", "energy_meV_per_magnetic_atom": 4.3}]}, "ground_state": {"method": "r²SCAN+U", "program": "dft", "energy_above_hull_meV_per_atom": 0}, "notes_on_the_results": {"notes": ["By their coarse meshes of k-points, the list's energies can be several meV off.", "The pairs that O bridges at over 140° are Pu–O–Pu at 4.73 Å (169°).", "This is the lowest state found from 13 collinear starts. The list's distances and energies, per Pu, are from rougher runs with fewer k-points, on the structure relaxed from parallel spins. With the two compared states relaxed and with the full k-points, the best other state (spins opposed in none of the Pu1–Pu1 pairs at 3.47 Å, 1/3 of Pu1–Pu2 at 3.55 Å, none at 4.72 Å and none at 4.73 Å) lies 2.2 meV per Pu higher. The gap depends on the magnetic order: on the k-points of the final runs in r²SCAN+U, an order with opposed spins at +2.2 meV per Pu has a gap about 0.4 eV wider than the given order's. The list leaves out further states, from +3.7 up.", "An order of the f orbitals shifts atoms by up to 0.03 Å, which is averaged out in the structure that is given. Before that averaging, Pu1 has 6 O (2 at 2.36, 2 at 2.39 and 2 at 2.40 Å).", "The electrons with a U may settle in several states, and this is the lowest that a search found in this cell. The orbitals with a U have less symmetry than the starting structure, and the atoms were free to follow."]}}